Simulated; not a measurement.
{"formula": "Sc2FeC2", "space_group": "Pnma", "property": "relaxed structure and formation energy", "method": {"name": "r²SCAN", "program": "dft", "known_error": "On magnetic metals in our tests, it missed measured formation enthalpies by 0.08 eV per atom and volumes by 2% on average. Its competing phases and elements may have used any of our builds. Put on one zero, their energies agreed within 0.13 meV per atom in nine of ten, but about one magnetic run in fifty ended in another state."}, "notes": ["A learned potential took the relaxation's first steps, and DFT finished it. No distortion of lower symmetry was looked for, except any that an order of spins or orbitals brings, so the crystal may be unstable against one.", "The hull is built from a list of measured and predicted phases of these elements, in the same method. Most of those were relaxed by a learned potential and then loosely by DFT, which in a few left the potential's cell as it was.", "In our tests the cohesive energies of 22 transition metals missed by 0.4 eV per atom on average, and a compound carries its elements' errors in proportion.", "The states at the Fermi level are averaged over about 0.1 eV.", "A label such as Sc1 counts that element's sites, in the structure's order.", "The formation energy is relative to hcp Sc (ferromagnetic in r²SCAN, unlike the real metal; the moments lower that metal by about 40 meV per Sc atom), ferromagnetic bcc Fe and graphite.", "Our list of phases has no other structure of this formula, so none was compared.", "r²SCAN puts the magnetic metals Cr, Fe and Co too low in energy beside many of their compounds, so one that has been made can seem unstable, most of all where that element is among its competing phases. In our tests, the formation energies of CoSb, Co₂P, Zr₂Co, HfCo₂, FeGe, FeSi and Cr₃Si lay about 0.1 to 0.2 eV per atom above measured ones, but those of Pt's alloys with Cr or Fe (CrPt₃, FePt, FePt₃ and Fe₃Pt) lay about as far below.", "r²SCAN can give a metal moments that are too large, or that the real one lacks, and can choose the wrong order."], "caution": "Some of these results are doubtful; see the notes after them.", "values": {"formation_energy_eV_per_atom": -0.414, "energy_above_hull_meV_per_atom": 70, "cohesive_energy_eV_per_atom": 6.0, "band_gap_eV": 0.0, "states_at_fermi_level_per_eV_per_atom": 0.35, "unenhanced_sommerfeld_coefficient_mJ_per_K2_per_mol_of_atoms": 0.82, "density_g_per_cm3": 4.37, "volume_Å3_per_atom": 12.91, "magnetic_order": "ferrimagnetic", "kind_of_order_is_decided_in_this_method": true, "net_moment_μB_per_formula_unit": 0.53, "dimensions_of_bonding": 3, "is_polar": false, "nearest_neighbours_Å": {"Fe–C": 1.83, "Sc–C": 2.28}, "neighbours": {"Sc1": "4 C (1 at 2.28, 2 at 2.35 and 1 at 2.45 Å), 4 Fe (2 at 2.90 and 2 at 3.09 Å) and 8 Sc at 3.10 to 3.34 Å", "Sc2": "5 C (1 at 2.28, 3 at 2.34 and 1 at 2.35 Å), 4 Fe (1 at 2.78, 1 at 2.80 and 2 at 3.02 Å) and 8 Sc at 3.23 to 3.34 Å", "Fe": "3 C (2 at 1.83 and 1 at 1.86 Å) and 8 Sc at 2.78 to 3.09 Å [distorted FeC₃ trigonal plane]", "C1": "1 Fe at 1.83 Å and 5 Sc at 2.28 to 2.45 Å", "C2": "2 Fe at 1.83 and 1.86 Å (169° apart) and 4 Sc (1 at 2.28, 1 at 2.34 and 2 at 2.35 Å)"}, "shortest_distances_of_other_pairs_Å": {"Fe–Fe": 3.68}, "lowest_mixture_of_other_formulas": [{"formula": "Sc3FeC4", "space_group": "Immm", "share_of_atoms": 0.457, "formation_energy_eV_per_atom": -0.499, "structure_is_from": "the Materials Project"}, {"formula": "Sc4C3", "space_group": "I-43d", "share_of_atoms": 0.4, "formation_energy_eV_per_atom": -0.641, "structure_is_from": "the Materials Project"}, {"formula": "Fe", "share_of_atoms": 0.143}], "energy_above_that_mixture_meV_per_atom": 70}, "structure": {"cell": {"a": 6.067, "b": 4.687, "c": 9.078}, "sites": [["Sc", "4c", 0.0332, 0.25, 0.2161], ["Sc", "4c", 0.1684, 0.25, 0.5601], ["Fe", "4c", 0.2203, 0.25, 0.8643], ["C", "4c", 0.3216, 0.25, 0.0543], ["C", "4c", 0.4515, 0.25, 0.7352]], "relaxed_in": "r²SCAN", "before_relaxation": {"source": "a calculated one from the Alexandria database", "space_group": "Pnma", "cell": {"a": 6.037, "b": 4.694, "c": 9.061}, "sites": [["Sc", "4c", 0.026, 0.25, 0.2152], ["Sc", "4c", 0.1707, 0.25, 0.558], ["Fe", "4c", 0.2205, 0.25, 0.8638], ["C", "4c", 0.322, 0.25, 0.0541], ["C", "4c", 0.4532, 0.25, 0.737]]}}, "notes_on_the_results": {"notes": ["Through its 4 C, Sc1 shares edges with 4 Sc, and corners with 6 Sc (Sc–C–Sc 82 to 170°) and 6 Fe. Through its 5 C, Sc2 shares edges with 6 Sc and 2 Fe, and corners with 6 Sc (Sc–C–Sc 85 to 176°) and 3 Fe. Through its 3 C, Fe shares edges with 2 Sc, and corners with 9 Sc and 2 Fe (Fe–C–Fe 169°).", "The relaxed crystal is itself among the listed phases, one from Alexandria.", "In its magnetic order, a distortion shifts atoms by up to 0.03 Å, which is averaged out in the structure that is given."]}, "run_times": {"relaxation_and_ground_state": ["The learned potential PET-OMat, first guess at the structure, which DFT may not use (20 atoms): 8 s on 4 vCPUs (Intel Xeon).", "r²SCAN single point, 3 runs (20 atoms): from 16 s (120 k-points, light settings) to 41 s (36 k-points, spin-polarised) on 4 vCPUs (Intel Xeon), summing to 81 s.", "r²SCAN single point, 23 runs (spin-polarised): from 8 s (20 atoms, 128 k-points, light settings) to 69 s (40 atoms, 72 k-points, light settings) on 16 vCPUs, summing to 9.5 min.", "r²SCAN relaxation, 6 runs (spin-polarised): from 27 s (20 atoms, 144 k-points, 6 steps) to 85 s (20 atoms, 144 k-points, 7 steps) on 16 vCPUs, summing to 5.0 min.", "r²SCAN single point with band energies (20 atoms, 336 k-points, bands at 170 k-points, spin-polarised): 74 s on 16 vCPUs (AMD EPYC).", "Together these used 4.3 vCPU-hours."]}}